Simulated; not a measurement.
{"subject": "A step of wet etching: the Si–Ge bond of Si(OH)₃–Ge(GeH₃)₃, attacked in water by peracetic acid, as an oxidant, with 3 further water molecules", "context": "The cluster is a free molecule that stands for one site of SiGe, with no lattice to hold it. The etchant is met in mixtures of HF, H₂O₂ and acetic acid. Clusters and etchants are crossed systematically, so this needn't be a workable etch, and one step's rate isn't a film's etch rate.", "cluster_smiles": "O[Si:1](O)(O)[Ge:2]([GeH3])([GeH3])[GeH3]", "etchant_smiles": "[OH:3][O:4]C(C)=O", "numbered_atoms": "1 is the centre, 2 leaves it, and 3 or an atom like it attacks, and parts from 4. Protons on N, O, S and halogens are free to move, so the names are of the starting forms.", "total_charge": 0, "method": {"search": "A learned potential (OrbMol-v2), with a correction for the solvent that we fitted to DFT, searched at random for the complexes, intermediates and saddles, with protons passing directly or by way of the other molecules. It kept only paths on which the named etchant breaks the named bond, though a water may bind the centre too, and which leave the cluster's other bonds whole. So an attack by another of the molecules, on another bond or on a capping group may be faster. Most of that search ran on a quicker network that we taught to copy the potential, which then refined the lowest. All structures are closed shells, so no path by way of radicals, or of the solid's own electrons and holes, was searched.", "structures_and_vibrations": "B3LYP-D4 in PySCF, in a C-PCM continuum of water with SMD's radii (but at least 2 Å for metals), then converged the lowest candidates, followed each saddle downhill to both its ends by relaxations in short steps, and gave the vibrations, by differences of its forces. Its basis is def2-SVP on H to F, and def2-TZVP on heavier atoms without the main groups' f functions, with diffuse functions on N, chalcogens and halogens. Every structure, vibration and energy here is from DFT or beyond. ", "energies": "Final energies are single points by PySCF, in the def2-TZVPD basis with density fitting, in SMD's continuum of water at 25 °C, with SMD18's radii for Br and I and at least 2 Å for each metal. Elements past Kr have def2's scalar-relativistic core potentials, and there is no other relativity, no spin–orbit coupling and no counterpoise correction. The second continuum is C-PCM, with 1.2 times the van der Waals radii (1.32 Å for H, and at least 2.4 Å for metals) and no surface tensions. The values in a vacuum are on the same structures. There most ions with two or more negative charges don't bind their last electrons, which only the basis holds in.", "charges_and_bond_orders": "Charges, Wiberg's bond orders (both in intrinsic atomic orbitals) and frontier levels are ωB97M-V's in SMD. Atoms are numbered by their lines in that point's own structure, and angles are in degrees.", "free_energies": "A free energy adds to each method's energy the zero-point and thermal terms of a rigid rotor and harmonic oscillator, with Grimme's free-rotor entropy for soft modes, at 1 mol/L. Each state is the lowest arrangement that was found for it, with no symmetry number or entropy of conformers, so values are for one bond. Changes of conformer and of hydrogen bonds, the moves of protons away from an intermediate's centre or within the reactants' and products' complexes, and a metal's uptake of water are all taken to be fast.", "barriers_and_rates": "The barrier is the largest rise in free energy along the path, from the separate reactants, their complex, or any intermediate that is reached before that rise's top. B3LYP-D4, with estimated thermal terms, judges which minima off the path are so reached. But where such a minimum seemed deep enough to raise the barrier, and its way in lay within about 30 kJ/mol of that top, ωB97M-V at 25 °C settles it for all methods. Every method's barrier is along the path that is lowest by ωB97M-V, which needn't be its own lowest. Rates are Eyring's, with no tunnelling or recrossing. The continuum is that of pure water at 25 °C at every temperature, which is a rough stand-in for a hot or concentrated bath, and its own entropy is counted in the energy. Bringing molecules together costs a gas's entropy here, so a barrier from the separate reactants probably grows too fast with temperature, by roughly 15 kJ/mol in 100 K, and these rates give no reliable activation energy."}, "known_errors": "These calculations missed their check against measurements, in every method. On 31 measured rates of molecules in water, ωB97M-V's barriers are 13 kJ/mol (17%) off on average, which is over a hundredfold in rate. It orders 49 of 53 clearly different pairs of molecules' rates rightly, but its differences are about as far off as the measured ones are large. Against 19 etch rates of Si, Ge and their compounds, each taken as one site's barrier, it's 27 kJ/mol (30%) off, and orders only 16 of 21 clear pairs rightly, so it doesn't predict selectivities. Its 22 activation energies are 30 kJ/mol (51%) too low on average. No molecule tested an oxidation, fluoride's attack on Si, or any bond of Si or Ge but Si–O, and nothing tested HfO₂, ZrO₂, a low-k film or any III–V compound but AlN. For bonds of Ge, ωB97M-V rightly makes SiGe slower than Si in TMAH, but with a barrier 40 kJ/mol (46%) too high. That of Ge in H₂O₂ is 57 (83%) too high, which wrongly makes it slower than Si there, though it really etches far faster. In our oxidations by peroxides, ωB97M-V is on average 14 kJ/mol (about 12% of the barrier) above CCSD(T) at 100 highest saddles whose O–O is over 1.7 Å, by up to 49, but on average level with it at 292 shorter ones. So a barrier with a long O–O is probably too high, and its choice between two mechanisms with unlike O–O lengths is unreliable. The products' complex is the lowest oxidised form that was found, which may lie further steps beyond the last saddle. In our own tests, three new searches in place of the one, with an earlier and less thorough way of following them up, moved 102 barriers by 4 kJ/mol (6%) on average, 13 of them by over 10, and by at most 26. Converging and vibrating the structures again in a triple-zeta basis on every atom moved 21 smaller cases' barriers by 1.2 kJ/mol (1.4%) on average, and by at most 4. The forces leave out the grid's response. Adding it, on a finer grid, moved 34 structures' free energies by 0.3 kJ/mol on average (0.4% of a typical barrier), and by at most 3.", "separate_reactants": {"about": "The zero of every level is the cluster alone at 1 mol/L, and the etchant together with its waters at 1 mol/L, each in the continuum.", "cluster": {"centre": "Si2", "centre's_charge": 1.62, "centre's_neighbours": [{"atoms": "Si2–Ge5", "group": "Ge(Ge)(Ge)(Ge), which leaves", "length_ang": 2.38, "bond_order": 0.87, "charge": -0.26}, {"atoms": "Si2–O1", "group": "OH", "length_ang": 1.649, "bond_order": 0.74, "charge": -0.91, "hydrogen_bonds_accepted": 0, "angle_from_the_leaving_atom": 113}, {"atoms": "Si2–O3", "group": "OH", "length_ang": 1.649, "bond_order": 0.74, "charge": -0.91, "hydrogen_bonds_accepted": 0, "angle_from_the_leaving_atom": 112}, {"atoms": "Si2–O4", "group": "OH", "length_ang": 1.649, "bond_order": 0.74, "charge": -0.91, "hydrogen_bonds_accepted": 0, "angle_from_the_leaving_atom": 112}], "highest_filled_eV": -9.22, "lowest_empty_eV": 0.822}, "etchant_with_its_waters": {"molecules": "C₂H₄O₃ + 3 H₂O", "highest_filled_eV": -11.032}}, "mechanism": "oxidation in several steps", "lowest_path_found": [{"point": "the reactants' complex", "molecules": "Ge₄SiH₁₂O₃ + C₂H₄O₃ + 3 H₂O", "free_energy_at_25_C_kJ_per_mol": {"ωB97M-V": 12.6, "PBE0-D3(BJ)": 11.7, "r²SCAN-D4": 12.8, "LC-ωPBE-D3(BJ)": 13.0, "ωB97M-V in C-PCM": 24.9}, "energy_without_thermal_terms_by_ωB97M-V_kJ_per_mol": -52.1, "centre": "Si2", "centre's_charge": 1.62, "centre's_neighbours": [{"atoms": "Si2–Ge5", "group": "Ge(Ge)(Ge)(Ge), which leaves", "length_ang": 2.388, "bond_order": 0.84, "charge": -0.27}, {"atoms": "Si2–O1", "group": "OH", "length_ang": 1.663, "bond_order": 0.69, "charge": -0.89, "hydrogen_bonds_accepted": 1, "angle_from_the_leaving_atom": 110}, {"atoms": "Si2–O3", "group": "OH", "length_ang": 1.644, "bond_order": 0.76, "charge": -0.93, "hydrogen_bonds_accepted": 0, "angle_from_the_leaving_atom": 110}, {"atoms": "Si2–O4", "group": "OH", "length_ang": 1.631, "bond_order": 0.79, "charge": -0.93, "hydrogen_bonds_accepted": 0, "angle_from_the_leaving_atom": 113}]}, {"point": "saddle 1", "what": "Between the two ends of its descents, Si2–O9 forms and H29 moves from O9 to O15.", "unstable_mode_per_cm": "256i", "that_mode_mostly_changes": ["O9–H29", "O15–H29"], "free_energy_at_25_C_kJ_per_mol": {"ωB97M-V": 68.2, "PBE0-D3(BJ)": 67.0, "r²SCAN-D4": 56.8, "LC-ωPBE-D3(BJ)": 70.0, "ωB97M-V in C-PCM": 93.0}, "energy_without_thermal_terms_by_ωB97M-V_kJ_per_mol": 0.4, "centre": "Si2", "centre's_charge": 1.58, "centre's_neighbours": [{"atoms": "Si2–Ge5", "group": "Ge(Ge)(Ge)(Ge), which leaves", "length_ang": 2.408, "bond_order": 0.82, "charge": -0.24}, {"atoms": "Si2–O1", "group": "OH", "length_ang": 1.659, "bond_order": 0.75, "charge": -0.91, "hydrogen_bonds_accepted": 0, "angle_from_the_leaving_atom": 117}, {"atoms": "Si2–O3", "group": "OH", "length_ang": 1.72, "bond_order": 0.61, "charge": -0.9, "hydrogen_bonds_accepted": 1, "angle_from_the_leaving_atom": 98}, {"atoms": "Si2–O4", "group": "OH", "length_ang": 1.682, "bond_order": 0.69, "charge": -0.87, "hydrogen_bonds_accepted": 1, "angle_from_the_leaving_atom": 121}, {"atoms": "Si2–O9", "group": "O(O)", "length_ang": 2.095, "bond_order": 0.3, "charge": -0.45, "hydrogen_bonds_accepted": 1, "angle_from_the_leaving_atom": 82}], "other_changing_bonds": [{"atoms": "O9–H29", "length_ang": 1.304, "bond_order": 0.33}, {"atoms": "O15–H29", "length_ang": 1.13, "bond_order": 0.5}]}, {"point": "intermediate 1", "what": "an adduct", "molecules": "Ge₄SiC₂H₁₅O₆⁻ + H₃O⁺ + 2 H₂O", "free_energy_at_25_C_kJ_per_mol": {"ωB97M-V": 64.8, "PBE0-D3(BJ)": 63.8, "r²SCAN-D4": 47.0, "LC-ωPBE-D3(BJ)": 73.2, "ωB97M-V in C-PCM": 76.4}, "energy_without_thermal_terms_by_ωB97M-V_kJ_per_mol": -9.6, "centre": "Si2", "centre's_charge": 1.61, "centre's_neighbours": [{"atoms": "Si2–Ge5", "group": "Ge(Ge)(Ge)(Ge), which leaves", "length_ang": 2.437, "bond_order": 0.75, "charge": -0.23}, {"atoms": "Si2–O1", "group": "OH", "length_ang": 1.679, "bond_order": 0.71, "charge": -0.91, "hydrogen_bonds_accepted": 0, "angle_from_the_leaving_atom": 122}, {"atoms": "Si2–O3", "group": "OH", "length_ang": 1.728, "bond_order": 0.6, "charge": -0.95, "hydrogen_bonds_accepted": 0, "angle_from_the_leaving_atom": 93}, {"atoms": "Si2–O4", "group": "OH", "length_ang": 1.706, "bond_order": 0.64, "charge": -0.84, "hydrogen_bonds_accepted": 1, "angle_from_the_leaving_atom": 121}, {"atoms": "Si2–O9", "group": "O(O)", "length_ang": 1.84, "bond_order": 0.47, "charge": -0.51, "hydrogen_bonds_accepted": 1, "angle_from_the_leaving_atom": 80}]}, {"point": "saddle 2", "what": "Between the two ends of its descents, H36 moves from O15 to O3.", "unstable_mode_per_cm": "568i", "that_mode_mostly_changes": ["O3–H36", "O15–H36"], "free_energy_at_25_C_kJ_per_mol": {"ωB97M-V": 55.4, "PBE0-D3(BJ)": 52.5, "r²SCAN-D4": 39.4, "LC-ωPBE-D3(BJ)": 59.3, "ωB97M-V in C-PCM": 58.9}, "energy_without_thermal_terms_by_ωB97M-V_kJ_per_mol": -4.2, "note": "By ωB97M-V, with the thermal terms, it lies under a neighbouring minimum, and so is no barrier from that side.", "centre": "Si2", "centre's_charge": 1.58, "centre's_neighbours": [{"atoms": "Si2–Ge5", "group": "Ge(Ge)(Ge)(Ge), which leaves", "length_ang": 2.42, "bond_order": 0.79, "charge": -0.22}, {"atoms": "Si2–O1", "group": "OH", "length_ang": 1.673, "bond_order": 0.73, "charge": -0.91, "hydrogen_bonds_accepted": 0, "angle_from_the_leaving_atom": 124}, {"atoms": "Si2–O3", "group": "OH", "length_ang": 1.82, "bond_order": 0.46, "charge": -0.78, "hydrogen_bonds_accepted": 1, "angle_from_the_leaving_atom": 93}, {"atoms": "Si2–O4", "group": "OH", "length_ang": 1.68, "bond_order": 0.69, "charge": -0.88, "hydrogen_bonds_accepted": 1, "angle_from_the_leaving_atom": 118}, {"atoms": "Si2–O9", "group": "O(O)", "length_ang": 1.829, "bond_order": 0.51, "charge": -0.54, "hydrogen_bonds_accepted": 0, "angle_from_the_leaving_atom": 82}], "other_changing_bonds": [{"atoms": "O3–H36", "length_ang": 1.222, "bond_order": 0.4}, {"atoms": "O15–H36", "length_ang": 1.192, "bond_order": 0.43}]}, {"point": "intermediate 2", "what": "an adduct", "molecules": "Ge₄SiC₂H₁₆O₆ + 3 H₂O", "free_energy_at_25_C_kJ_per_mol": {"ωB97M-V": 37.6, "PBE0-D3(BJ)": 39.1, "r²SCAN-D4": 30.5, "LC-ωPBE-D3(BJ)": 41.8, "ωB97M-V in C-PCM": 50.5}, "energy_without_thermal_terms_by_ωB97M-V_kJ_per_mol": -31.0, "centre": "Si2", "centre's_charge": 1.57, "centre's_neighbours": [{"atoms": "Si2–Ge5", "group": "Ge(Ge)(Ge)(Ge), which leaves", "length_ang": 2.412, "bond_order": 0.81, "charge": -0.23}, {"atoms": "Si2–O1", "group": "OH₂", "length_ang": 1.876, "bond_order": 0.41, "charge": -0.72, "hydrogen_bonds_accepted": 0, "angle_from_the_leaving_atom": 94}, {"atoms": "Si2–O3", "group": "OH", "length_ang": 1.674, "bond_order": 0.71, "charge": -0.89, "hydrogen_bonds_accepted": 1, "angle_from_the_leaving_atom": 119}, {"atoms": "Si2–O4", "group": "OH", "length_ang": 1.668, "bond_order": 0.73, "charge": -0.9, "hydrogen_bonds_accepted": 0, "angle_from_the_leaving_atom": 122}, {"atoms": "Si2–O9", "group": "O(O)", "length_ang": 1.819, "bond_order": 0.52, "charge": -0.54, "hydrogen_bonds_accepted": 0, "angle_from_the_leaving_atom": 82}]}, {"point": "saddle 3", "what": "Between the two ends of its descents, Ge5–O9 forms, Si2–Ge5 breaks, O9–O10 breaks and H29 moves from O1 to O16.", "unstable_mode_per_cm": "427i", "that_mode_mostly_changes": ["O9–O10", "Ge5–O9"], "free_energy_at_25_C_kJ_per_mol": {"ωB97M-V": 68.4, "PBE0-D3(BJ)": 57.4, "r²SCAN-D4": 28.7, "LC-ωPBE-D3(BJ)": 85.9, "ωB97M-V in C-PCM": 75.7}, "energy_without_thermal_terms_by_ωB97M-V_kJ_per_mol": 2.3, "centre": "Si2", "centre's_charge": 1.63, "centre's_neighbours": [{"atoms": "Si2–Ge5", "group": "Ge(Ge)(Ge)(Ge), which leaves", "length_ang": 2.478, "bond_order": 0.67, "charge": -0.18}, {"atoms": "Si2–O1", "group": "OH₂", "length_ang": 1.826, "bond_order": 0.44, "charge": -0.72, "hydrogen_bonds_accepted": 0, "angle_from_the_leaving_atom": 93}, {"atoms": "Si2–O3", "group": "OH", "length_ang": 1.656, "bond_order": 0.75, "charge": -0.92, "hydrogen_bonds_accepted": 0, "angle_from_the_leaving_atom": 123}, {"atoms": "Si2–O4", "group": "OH", "length_ang": 1.677, "bond_order": 0.69, "charge": -0.87, "hydrogen_bonds_accepted": 1, "angle_from_the_leaving_atom": 120}, {"atoms": "Si2–O9", "group": "O(O)", "length_ang": 1.745, "bond_order": 0.6, "charge": -0.55, "hydrogen_bonds_accepted": 0, "angle_from_the_leaving_atom": 73}], "other_changing_bonds": [{"atoms": "O1–H29", "length_ang": 1.026, "bond_order": 0.65}, {"atoms": "Ge5–O9", "length_ang": 2.58, "bond_order": 0.15}, {"atoms": "O9–O10", "length_ang": 1.638, "bond_order": 0.74}, {"atoms": "O16–H29", "length_ang": 1.535, "bond_order": 0.18}]}, {"point": "the products' complex", "molecules": "Ge₄SiH₁₂O₄ + C₂H₄O₂ + 3 H₂O", "free_energy_at_25_C_kJ_per_mol": {"ωB97M-V": -453.7, "PBE0-D3(BJ)": -433.7, "r²SCAN-D4": -440.2, "LC-ωPBE-D3(BJ)": -447.8, "ωB97M-V in C-PCM": -435.7}, "energy_without_thermal_terms_by_ωB97M-V_kJ_per_mol": -522.3, "centre": "Si2", "centre's_charge": 1.91, "centre's_neighbours": [{"atoms": "Si2–Ge5", "group": "Ge(Ge)(Ge)(Ge)(O), which leaves", "length_ang": 3.193, "bond_order": 0, "charge": 0.42}, {"atoms": "Si2–O1", "group": "OH", "length_ang": 1.629, "bond_order": 0.77, "charge": -0.93, "hydrogen_bonds_accepted": 0}, {"atoms": "Si2–O3", "group": "OH", "length_ang": 1.633, "bond_order": 0.76, "charge": -0.94, "hydrogen_bonds_accepted": 0}, {"atoms": "Si2–O4", "group": "OH", "length_ang": 1.639, "bond_order": 0.75, "charge": -0.93, "hydrogen_bonds_accepted": 0}, {"atoms": "Si2–O9", "group": "O(Ge)", "length_ang": 1.642, "bond_order": 0.71, "charge": -0.95, "hydrogen_bonds_accepted": 1}], "imaginary_modes_counted_as_real_per_cm": ["11i"]}], "barrier": {"at_25_C_kJ_per_mol": {"ωB97M-V": 68.4, "PBE0-D3(BJ)": 67.0, "r²SCAN-D4": 56.8, "LC-ωPBE-D3(BJ)": 85.9, "ωB97M-V in C-PCM": 93.0}, "range_over_the_methods_kJ_per_mol": 36.2, "that_range_as_percent_of_ωB97M-V's_barrier": 53, "by_ωB97M-V_it_runs": "from the separate reactants to saddle 3", "its_parts_by_ωB97M-V_kJ_per_mol": {"energy_in_a_vacuum": -2.4, "the_continuum": 4.7, "zero_point_energy": 7.0, "thermal_enthalpy": -1.5, "minus_T_times_entropy": 60.5}, "the_same_rise_by_the_structures'_B3LYP-D4_kJ_per_mol": 50.8}, "rates": [{"celsius": 25, "barrier_by_ωB97M-V_kJ_per_mol": 68.4, "log10_of_the_rate_per_second_with_1_mol_per_L_of_etchant": {"ωB97M-V": 0.8, "PBE0-D3(BJ)": 1.1, "r²SCAN-D4": 2.8, "LC-ωPBE-D3(BJ)": -2.3, "ωB97M-V in C-PCM": -3.5}, "log10_of_the_dilute_rate_constant_from_the_separate_reactants_by_ωB97M-V_L_per_mol_s": 0.8}, {"celsius": 80, "barrier_by_ωB97M-V_kJ_per_mol": 80.4, "log10_of_the_rate_per_second_with_1_mol_per_L_of_etchant": {"ωB97M-V": 1.0, "PBE0-D3(BJ)": 1.2, "r²SCAN-D4": 2.7, "LC-ωPBE-D3(BJ)": -1.5, "ωB97M-V in C-PCM": -2.7}}], "net_reaction": {"about": "That bond's reaction with the neutral reagent, between separate molecules in the continuum with no explicit water, each at 1 mol/L but for water, which is pure. The path's own products may differ from these, as by taking up water. Against eight measured equilibria, ωB97M-V's net reactions are 28 kJ/mol (109%) too favourable for the four in which HF replaces a borate's OH, and 6 (47%) off on average for the rest.", "smiles": "CC(=O)OO + O[Si](O)(O)[Ge]([GeH3])([GeH3])[GeH3] >> CC(=O)O + O[Si](O)(O)[O][Ge]([GeH3])([GeH3])[GeH3]", "free_energy_at_25_C_kJ_per_mol": {"ωB97M-V": -454.4, "PBE0-D3(BJ)": -431.0, "r²SCAN-D4": -436.4, "LC-ωPBE-D3(BJ)": -446.8, "ωB97M-V in C-PCM": -445.6}, "energy_without_thermal_terms_by_ωB97M-V_kJ_per_mol": -461.3}, "other_saddles_or_held_points": {"about": "These are the structures' own B3LYP-D4 energies, with no thermal terms, above the reactants' complex. None is on the paths above.", "list": [{"between": ["the reactants' complex", "intermediate 2"], "is_a_saddle": true, "energy_kJ_per_mol": 74.1, "changing_bonds_ang": ["O–H 1.53", "Si–O 2.56", "O–H 2.12", "O–H 1.42", "O–H 1.03", "O–H 1.07"]}]}, "starts_in_the_search": 7241, "series": ["Si(OH)₃ bound to a larger piece of Si or SiGe, in which what changes is the group that leaves", "Si(OH)₃–Ge(GeH₃)₃ with each etchant"], "structures_ang": {"the separate cluster": ["O 1.835 0.129 2.386", "Si 1.412 -0.808 1.097", "O 2.801 -1.067 0.245", "O 0.969 -2.271 1.716", "Ge -0.301 0.174 -0.233", "Ge -1.154 -1.507 -1.780", "Ge -2.092 0.957 1.225", "Ge 0.640 2.048 -1.479", "H 1.132 0.455 2.970", "H 3.161 -0.338 -0.283", "H 0.544 -2.912 1.126", "H -0.046 -1.971 -2.749", "H -1.665 -2.742 -1.006", "H -2.322 -0.942 -2.615", "H -1.541 1.952 2.269", "H -2.741 -0.223 1.979", "H -3.189 1.670 0.407", "H -0.409 2.648 -2.439", "H 1.853 1.584 -2.315", "H 1.112 3.162 -0.521"], "the reactants' complex": ["O 0.396 -0.952 1.750", "Si -0.090 0.638 1.713", "O 0.933 1.576 2.593", "O -1.527 0.734 2.478", "Ge -0.170 1.418 -0.542", "Ge 0.332 3.807 -0.528", "Ge 1.525 0.368 -1.948", "Ge -2.397 1.148 -1.506", "O -1.216 -2.874 1.047", "O -1.589 -2.448 -0.266", "C -0.783 -2.943 -1.244", "C -1.268 -2.469 -2.581", "O 0.182 -3.637 -1.021", "O 3.350 1.558 1.283", "O 2.984 -1.207 1.149", "O -3.270 -1.307 2.270", "H 1.354 -1.131 1.517", "H 1.833 1.694 2.204", "H -2.193 -0.001 2.394", "H 1.781 4.057 -0.050", "H -0.617 4.575 0.420", "H 0.190 4.426 -1.937", "H 1.191 0.596 -3.439", "H 1.638 -1.149 -1.709", "H 2.910 0.998 -1.678", "H -3.262 2.385 -1.173", "H -2.318 1.028 -3.043", "H -3.128 -0.095 -0.963", "H -0.553 -2.159 1.327", "H -0.911 -1.439 -2.735", "H -0.853 -3.114 -3.364", "H -2.365 -2.456 -2.622", "H 4.145 1.955 1.673", "H 3.269 1.959 0.401", "H 3.265 -0.264 1.190", "H 3.479 -1.650 1.855", "H -3.568 -1.607 3.143", "H -2.679 -2.017 1.944"], "saddle 1": ["O -2.243 0.945 1.000", "Si -0.715 1.078 0.366", "O -0.917 2.659 -0.281", "O 0.556 1.545 1.363", "Ge -0.291 -0.085 -1.699", "Ge -0.930 -2.442 -1.723", "Ge -1.619 1.012 -3.435", "Ge 2.035 0.053 -2.438", "O -0.339 -0.823 1.161", "O -0.327 -0.949 2.608", "C -1.502 -1.365 3.112", "C -1.384 -1.647 4.579", "O -2.511 -1.487 2.442", "O 3.037 0.424 1.150", "O 1.852 -1.813 0.803", "O 1.194 3.884 -1.559", "H -2.486 0.066 1.347", "H -1.739 2.817 -0.769", "H 0.677 2.508 1.385", "H -2.296 -2.660 -1.036", "H 0.109 -3.327 -1.000", "H -1.049 -2.963 -3.174", "H -1.088 2.430 -3.739", "H -3.100 1.149 -3.013", "H -1.578 0.200 -4.749", "H 2.753 1.298 -1.866", "H 2.117 0.137 -3.979", "H 2.844 -1.186 -1.994", "H 0.812 -1.385 0.917", "H -0.470 -1.219 5.008", "H -2.274 -1.255 5.090", "H -1.364 -2.742 4.708", "H 2.176 0.910 1.225", "H 3.458 0.776 0.350", "H 1.941 -2.150 -0.106", "H 2.452 -0.983 0.885", "H 0.431 3.440 -1.118", "H 1.776 3.153 -1.818"], "intermediate 1": ["O -1.850 2.148 0.553", "Si -0.413 1.644 -0.155", "O -0.199 3.092 -1.074", "O 1.016 1.973 0.717", "Ge -0.395 0.214 -2.128", "Ge -1.224 -2.078 -1.981", "Ge -1.694 1.237 -3.933", "Ge 1.902 0.086 -2.955", "O -0.487 -0.006 0.657", "O -0.429 0.077 2.138", "C -1.025 -0.939 2.766", "C -1.831 -1.916 1.979", "O -0.846 -0.984 3.980", "O 2.569 0.401 1.980", "O 1.753 -1.614 0.625", "O 1.762 0.036 4.410", "H -2.280 1.486 1.113", "H -0.953 3.346 -1.624", "H 1.407 2.834 0.505", "H -2.651 -2.120 -1.388", "H -0.332 -2.983 -1.103", "H -1.298 -2.732 -3.383", "H -1.213 2.671 -4.254", "H -3.194 1.327 -3.568", "H -1.588 0.409 -5.235", "H 2.587 1.472 -2.938", "H 1.973 -0.449 -4.404", "H 2.770 -0.859 -2.087", "H 0.892 -1.160 0.463", "H -2.334 -2.606 2.666", "H -2.559 -1.389 1.347", "H -1.166 -2.475 1.304", "H 2.248 0.282 2.945", "H 1.948 1.083 1.517", "H 2.182 -1.647 -0.245", "H 2.363 -0.471 1.479", "H 1.772 0.851 4.936", "H 0.818 -0.243 4.375"], "saddle 2": ["O 2.402 -0.869 0.890", "Si 0.867 -0.340 0.486", "O 1.629 0.814 -0.697", "O 0.238 0.984 1.305", "Ge -0.506 -1.391 -1.209", "Ge -2.536 -0.074 -1.561", "Ge 0.669 -1.500 -3.347", "Ge -1.239 -3.650 -0.658", "O 0.021 -1.565 1.550", "O 0.483 -1.681 2.949", "C -0.237 -0.964 3.821", "C 0.129 -1.301 5.235", "O -1.083 -0.150 3.487", "O 2.130 4.464 -2.505", "O 0.419 2.494 -1.939", "O -1.154 3.021 0.110", "H 2.424 -1.628 1.489", "H 2.316 0.422 -1.257", "H -0.369 0.718 2.025", "H -3.094 0.452 -0.218", "H -3.644 -0.931 -2.217", "H -2.294 1.146 -2.475", "H 0.984 -0.090 -3.894", "H 2.012 -2.255 -3.211", "H -0.172 -2.240 -4.412", "H -2.284 -3.646 0.480", "H -1.888 -4.353 -1.875", "H -0.054 -4.530 -0.199", "H -0.695 2.292 0.597", "H 1.087 -1.833 5.297", "H 0.157 -0.376 5.828", "H -0.667 -1.948 5.640", "H 2.466 4.910 -1.711", "H 1.738 5.174 -3.037", "H -0.253 2.811 -1.265", "H 1.025 1.654 -1.349", "H 1.034 3.258 -2.132", "H -2.061 2.702 -0.019"], "intermediate 2": ["O 1.877 -1.096 -0.537", "Si 0.556 -0.491 0.649", "O -0.160 -1.996 0.504", "O 1.799 -0.289 1.743", "Ge -0.165 1.309 -0.785", "Ge -2.580 1.630 -0.652", "Ge 0.907 3.353 0.010", "Ge 0.357 1.087 -3.160", "O -0.727 0.196 1.739", "O -0.741 -0.262 3.134", "C -1.572 -1.291 3.359", "C -1.714 -1.562 4.826", "O -2.134 -1.906 2.469", "O -1.422 -2.318 -1.987", "O 1.211 -2.415 -2.685", "O 3.711 0.715 -1.093", "H 1.614 -1.576 -1.392", "H -0.958 -2.075 1.068", "H 1.544 0.144 2.570", "H -3.311 0.274 -0.785", "H -3.006 2.265 0.690", "H -3.096 2.545 -1.787", "H 2.450 3.253 -0.082", "H 0.481 4.589 -0.814", "H 0.556 3.624 1.490", "H 1.821 0.676 -3.427", "H -0.559 0.050 -3.848", "H 0.119 2.445 -3.861", "H 2.593 -0.425 -0.759", "H -1.683 -2.648 4.992", "H -0.938 -1.057 5.415", "H -2.703 -1.192 5.140", "H -1.782 -1.444 -2.207", "H -1.071 -2.216 -1.074", "H 1.422 -1.917 -3.491", "H 0.223 -2.402 -2.618", "H 3.410 1.552 -0.701", "H 3.670 0.872 -2.050"], "saddle 3": ["O 1.537 -1.127 -0.809", "Si 0.230 -0.728 0.402", "O -0.320 -2.285 0.277", "O 1.422 -0.431 1.544", "Ge -0.660 1.136 -0.967", "Ge -3.027 1.640 -0.686", "Ge 0.599 3.142 -0.356", "Ge -0.304 0.663 -3.343", "O -1.104 -0.036 1.288", "O -1.357 -0.557 2.820", "C -2.167 -1.594 2.892", "C -2.601 -1.875 4.308", "O -2.542 -2.253 1.926", "O 3.699 1.081 1.118", "O 1.029 -2.783 -2.757", "O 3.287 0.606 -1.506", "H 1.317 -1.745 -1.580", "H -1.185 -2.403 0.724", "H 1.073 -0.079 2.377", "H -3.876 0.352 -0.769", "H -3.294 2.296 0.686", "H -3.538 2.609 -1.779", "H 1.932 3.250 -1.130", "H -0.218 4.418 -0.661", "H 0.926 3.139 1.153", "H 1.192 0.511 -3.688", "H -1.027 -0.635 -3.768", "H -0.878 1.818 -4.196", "H 2.211 -0.420 -1.122", "H -3.605 -1.438 4.439", "H -2.671 -2.961 4.455", "H -1.923 -1.426 5.045", "H 4.467 0.621 1.489", "H 2.924 0.511 1.335", "H 0.270 -2.485 -3.284", "H 1.770 -2.804 -3.384", "H 3.560 0.891 -0.595", "H 2.855 1.382 -1.899"], "the products' complex": ["O -1.206 0.364 -3.089", "Si -1.598 0.041 -1.542", "O -2.369 -1.399 -1.564", "O -2.540 1.242 -0.946", "Ge 1.085 -1.314 -0.463", "Ge 0.304 -2.826 1.289", "Ge 1.307 -2.373 -2.660", "Ge 3.094 -0.051 0.122", "O -0.255 -0.017 -0.599", "O 0.496 2.165 0.619", "C 0.426 2.113 1.935", "C 1.156 3.224 2.626", "O -0.173 1.217 2.530", "O -3.407 -1.933 0.880", "O -2.742 0.608 1.717", "O 1.207 1.597 -3.267", "H -0.348 0.843 -3.220", "H -2.779 -1.681 -0.703", "H -2.730 1.163 0.020", "H -0.839 -3.721 0.771", "H 1.469 -3.725 1.749", "H -0.209 -2.010 2.492", "H 2.350 -3.503 -2.533", "H -0.029 -2.978 -3.129", "H 1.800 -1.360 -3.710", "H 3.023 0.506 1.555", "H 4.307 -0.997 0.011", "H 3.281 1.116 -0.869", "H 0.115 1.333 0.189", "H 2.239 3.051 2.511", "H 0.902 3.250 3.692", "H 0.924 4.187 2.148", "H -3.177 -1.079 1.317", "H -2.866 -2.601 1.330", "H -1.819 0.756 2.031", "H -3.313 1.062 2.355", "H 1.763 1.197 -2.578", "H 1.150 2.533 -3.019"]}, "run_times": ["search by a learned potential (OrbMol-v2) plus a model of solvation (38 atoms): 1,014 s on 32 vCPUs (AMD EPYC).", "convergence of saddles, with the descents to their ends, by B3LYP-D4 in C-PCM water, in PySCF, 4 runs (38 atoms): 1,706 to 4,154 s each on 16 vCPUs (AMD EPYC).", "relaxation of the lowest candidates by B3LYP-D4 in C-PCM water, in PySCF, 4 runs (38 atoms): 1,520 to 2,043 s each on 16 vCPUs (AMD EPYC).", "vibrations by B3LYP-D4 in C-PCM water, in PySCF, 14 runs (38 atoms): 1,445 to 2,420 s each on 32 vCPUs (AMD EPYC, Intel Xeon).", "def2-TZVPD single points in PySCF, in four functionals in SMD water, and in ωB97M-V also in C-PCM and a vacuum, 8 runs (38 atoms): 842 to 1,669 s each on 16 vCPUs (AMD EPYC).", "search by a learned potential (OrbMol-v2) plus a model of solvation, 3 runs (18 to 21 atoms): 256 to 634 s each on 16 vCPUs (AMD EPYC, Intel Xeon).", "relaxation of the lowest candidates by B3LYP-D4 in C-PCM water, in PySCF, 2 runs (20 to 21 atoms): 516 to 676 s each on 8 vCPUs (AMD EPYC).", "vibrations by B3LYP-D4 in C-PCM water, in PySCF, 3 runs (18 to 21 atoms): 214 to 907 s each on 16 vCPUs (AMD EPYC).", "relaxation of the lowest candidates by B3LYP-D4 in C-PCM water, in PySCF, 3 runs (8 to 18 atoms): 30 to 246 s each on 4 vCPUs (AMD EPYC).", "search by a learned potential (OrbMol-v2) plus a model of solvation, 2 runs (8 to 9 atoms): 22 to 279 s each on 4 vCPUs (AMD EPYC).", "vibrations by B3LYP-D4 in C-PCM water, in PySCF, 2 runs (8 to 9 atoms): 50 to 58 s each on 4 vCPUs (AMD EPYC).", "def2-TZVPD single points in PySCF, in four functionals in SMD water, and in ωB97M-V also in C-PCM and a vacuum, 5 runs (8 to 21 atoms): 44 to 1,052 s each on 4 vCPUs (AMD EPYC, Intel Xeon)."]}